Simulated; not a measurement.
{"series": "Ions by the loss of F from GaFBrₙ, in the gas", "what_changes": "the number of Br ligands, n", "about": "These values are gathered from the members' own records, and the series may have further members that aren't given here. A pair of members is compared in the methods that have both. The methods disagree on it if two put it in opposite orders, each by more than any stated margin, and it's otherwise too close to tell if one is within that margin. Signs are counted likewise. A percentage is null where the mean size is within the margin. Agreement between methods doesn't show that they're right.", "quantities": [{"quantity": "the threshold at 0 K of dissociative attachment, with the electron on what is lost, in eV", "methods_and_checks": ["A threshold is the least energy that an electron has to bring for the parts at rest, with no barrier or resonance calculated, and a negative one means that the step gives out energy. Single points in PySCF, in a triple-zeta basis with diffuse functions (quadruple zeta for CCSD(T)), on ωB97X-D3(BJ) structures, with a shared spin–orbit shift and, unless the value is vertical, zero-point energy. A member may never have been made. Each ion has the lowest form that any start reached. Other isomers weren't searched for, and may lie lower. Thresholds of attachment aren't checked against measurements."], "members": [{"member": "e⁻ + GaF → Ga + F⁻", "ωB97M-V": 2.63, "PBE0-D3(BJ)": 2.61, "r²SCAN-D4": 2.7, "B2GP-PLYP-D3(BJ)": 2.63, "CCSD(T)": 2.65}, {"member": "e⁻ + GaFBr → GaBr + F⁻", "ωB97M-V": -0.25, "PBE0-D3(BJ)": -0.11, "r²SCAN-D4": 0.05, "B2GP-PLYP-D3(BJ)": -0.21, "CCSD(T)": -0.21}, {"member": "e⁻ + GaFBr2 → GaBr2 + F⁻", "ωB97M-V": 1.74, "PBE0-D3(BJ)": 1.71, "r²SCAN-D4": 1.76, "B2GP-PLYP-D3(BJ)": 1.75, "CCSD(T)": 1.87}], "agreement": {"margin": 0.05, "all methods": {"on_each_member's_sign": {"agree": 2, "disagree": 0, "too_close_to_tell": 1}, "on_each_pair's_order": {"agree": 3, "disagree": 0}}, "PBE0-D3(BJ) against ωB97M-V": {"on_each_member's_sign": {"agree": 3, "disagree": 0}, "on_each_pair's_order": {"agree": 3, "disagree": 0}, "mean_difference": 0.03, "mean_absolute_difference_as_percent_of_the_mean_size": 4.1, "mean_absolute_difference_in_changes_between_members_as_percent_of_their_mean_size": 5.9}, "r²SCAN-D4 against ωB97M-V": {"on_each_member's_sign": {"agree": 2, "disagree": 0, "too_close_to_tell": 1}, "on_each_pair's_order": {"agree": 3, "disagree": 0}, "mean_difference": 0.13, "mean_absolute_difference_as_percent_of_the_mean_size": 8.4, "mean_absolute_difference_in_changes_between_members_as_percent_of_their_mean_size": 9.7}, "B2GP-PLYP-D3(BJ) against ωB97M-V": {"on_each_member's_sign": {"agree": 3, "disagree": 0}, "on_each_pair's_order": {"agree": 3, "disagree": 0}, "mean_difference": 0.0167, "mean_absolute_difference_as_percent_of_the_mean_size": 1.1, "mean_absolute_difference_in_changes_between_members_as_percent_of_their_mean_size": 1.4}, "CCSD(T) against ωB97M-V": {"on_each_member's_sign": {"agree": 3, "disagree": 0}, "on_each_pair's_order": {"agree": 3, "disagree": 0}, "mean_difference": 0.0633, "mean_absolute_difference_as_percent_of_the_mean_size": 4.1, "mean_absolute_difference_in_changes_between_members_as_percent_of_their_mean_size": 3.8}}}, {"quantity": "the threshold at 0 K of dissociative ionisation, in eV", "methods_and_checks": ["A threshold is the least energy that an electron has to bring for the parts at rest, with no barrier or resonance calculated, and a negative one means that the step gives out energy. Single points in PySCF, in a triple-zeta basis with diffuse functions (quadruple zeta for CCSD(T)), on ωB97X-D3(BJ) structures, with a shared spin–orbit shift and, unless the value is vertical, zero-point energy. A member may never have been made. Each ion has the lowest form that any start reached. Other isomers weren't searched for, and may lie lower. The check that follows covers only the members that are marked as within it. On 16 measured thresholds of dissociative ionisation (of halomethanes, three hydrides and three carbonyls), ωB97M-V is off by a mean of 0.25 eV (2.1%), which passes the limit of 3% that was set beforehand, as do its trends."], "members": [{"member": "e⁻ + GaF → Ga⁺ + F + 2 e⁻", "ωB97M-V": 11.88, "PBE0-D3(BJ)": 11.87, "r²SCAN-D4": 12.15, "B2GP-PLYP-D3(BJ)": 11.93, "CCSD(T)": 11.97}, {"member": "e⁻ + GaFBr → GaBr⁺ + F + 2 e⁻", "ωB97M-V": 12.68, "PBE0-D3(BJ)": 12.63, "r²SCAN-D4": 12.88, "B2GP-PLYP-D3(BJ)": 12.68, "CCSD(T)": 12.76}, {"member": "e⁻ + GaFBr2 → GaBr2⁺ + F + 2 e⁻", "ωB97M-V": 12.9, "PBE0-D3(BJ)": 12.79, "r²SCAN-D4": 12.99, "B2GP-PLYP-D3(BJ)": 12.88, "CCSD(T)": 13.01}], "agreement": {"margin": 0.05, "all methods": {"on_each_member's_sign": {"agree": 3, "disagree": 0}, "on_each_pair's_order": {"agree": 3, "disagree": 0}}, "PBE0-D3(BJ) against ωB97M-V": {"on_each_member's_sign": {"agree": 3, "disagree": 0}, "on_each_pair's_order": {"agree": 3, "disagree": 0}, "mean_difference": -0.0567, "mean_absolute_difference_as_percent_of_the_mean_size": 0.5, "mean_absolute_difference_in_changes_between_members_as_percent_of_their_mean_size": 9.8}, "r²SCAN-D4 against ωB97M-V": {"on_each_member's_sign": {"agree": 3, "disagree": 0}, "on_each_pair's_order": {"agree": 3, "disagree": 0}, "mean_difference": 0.187, "mean_absolute_difference_as_percent_of_the_mean_size": 1.5, "mean_absolute_difference_in_changes_between_members_as_percent_of_their_mean_size": 17.6}, "B2GP-PLYP-D3(BJ) against ωB97M-V": {"on_each_member's_sign": {"agree": 3, "disagree": 0}, "on_each_pair's_order": {"agree": 3, "disagree": 0}, "mean_difference": 0.01, "mean_absolute_difference_as_percent_of_the_mean_size": 0.2, "mean_absolute_difference_in_changes_between_members_as_percent_of_their_mean_size": 6.9}, "CCSD(T) against ωB97M-V": {"on_each_member's_sign": {"agree": 3, "disagree": 0}, "on_each_pair's_order": {"agree": 3, "disagree": 0}, "mean_difference": 0.0933, "mean_absolute_difference_as_percent_of_the_mean_size": 0.7, "mean_absolute_difference_in_changes_between_members_as_percent_of_their_mean_size": 2.9}}}, {"quantity": "the threshold at 0 K of dissociative attachment, with the electron on what remains, in eV", "methods_and_checks": ["A threshold is the least energy that an electron has to bring for the parts at rest, with no barrier or resonance calculated, and a negative one means that the step gives out energy. Single points in PySCF, in a triple-zeta basis with diffuse functions (quadruple zeta for CCSD(T)), on ωB97X-D3(BJ) structures, with a shared spin–orbit shift and, unless the value is vertical, zero-point energy. A member may never have been made. Each ion has the lowest form that any start reached. Other isomers weren't searched for, and may lie lower. Thresholds of attachment aren't checked against measurements."], "members": [{"member": "e⁻ + GaF → Ga⁻ + F", "note": "One determinant may give only part of the spin–orbit lowering of the free Ga⁻, so thresholds that produce it may be too high.", "ωB97M-V": 5.79, "PBE0-D3(BJ)": 5.5, "r²SCAN-D4": 5.57, "B2GP-PLYP-D3(BJ)": 5.81, "CCSD(T)": 5.74}, {"member": "e⁻ + GaFBr → GaBr⁻ + F", "ωB97M-V": 2.8, "PBE0-D3(BJ)": 2.73, "r²SCAN-D4": 2.9, "B2GP-PLYP-D3(BJ)": 2.87, "CCSD(T)": 2.82}, {"member": "e⁻ + GaFBr2 → GaBr2⁻ + F", "ωB97M-V": 1.92, "PBE0-D3(BJ)": 1.9, "r²SCAN-D4": 2.05, "B2GP-PLYP-D3(BJ)": 2.03, "CCSD(T)": 2.05}], "agreement": {"margin": 0.05, "all methods": {"on_each_member's_sign": {"agree": 3, "disagree": 0}, "on_each_pair's_order": {"agree": 3, "disagree": 0}}, "PBE0-D3(BJ) against ωB97M-V": {"on_each_member's_sign": {"agree": 3, "disagree": 0}, "on_each_pair's_order": {"agree": 3, "disagree": 0}, "mean_difference": -0.127, "mean_absolute_difference_as_percent_of_the_mean_size": 3.6, "mean_absolute_difference_in_changes_between_members_as_percent_of_their_mean_size": 7.0}, "r²SCAN-D4 against ωB97M-V": {"on_each_member's_sign": {"agree": 3, "disagree": 0}, "on_each_pair's_order": {"agree": 3, "disagree": 0}, "mean_difference": 0.00333, "mean_absolute_difference_as_percent_of_the_mean_size": 4.3, "mean_absolute_difference_in_changes_between_members_as_percent_of_their_mean_size": 9.0}, "B2GP-PLYP-D3(BJ) against ωB97M-V": {"on_each_member's_sign": {"agree": 3, "disagree": 0}, "on_each_pair's_order": {"agree": 3, "disagree": 0}, "mean_difference": 0.0667, "mean_absolute_difference_as_percent_of_the_mean_size": 1.9, "mean_absolute_difference_in_changes_between_members_as_percent_of_their_mean_size": 2.3}, "CCSD(T) against ωB97M-V": {"on_each_member's_sign": {"agree": 3, "disagree": 0}, "on_each_pair's_order": {"agree": 3, "disagree": 0}, "mean_difference": 0.0333, "mean_absolute_difference_as_percent_of_the_mean_size": 1.9, "mean_absolute_difference_in_changes_between_members_as_percent_of_their_mean_size": 4.7}}}]}